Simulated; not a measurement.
{"formula": "K2O", "space_group": "Fm-3m", "property": "relaxed structure and ground state", "method": {"name": "r²SCAN", "program": "VASP 6.6.1", "in_general": "The crystal is relaxed with density functional theory in VASP, a plane-wave PAW code, using r²SCAN, a meta-GGA functional, with spin. DFT starts from a learned potential's guess (PET-MAD or PET-OMat) where that lies near the starting structure, and from the starting structure too where the guess goes far. A few collinear magnetic orders are tried wherever a moment survives, and the relaxation keeps the starting symmetry unless such an order lowers it. All this is at 0 K, for perfectly ordered crystals, without zero-point energy, spin–orbit coupling, a Hubbard U or long-range dispersion forces. VASP gives the energies, forces and stresses, and our own optimiser moves the atoms and the cell, with the stress corrected for the finite cutoff."}, "values": {"volume_Å3_per_atom": 21.43, "density_g_per_cm3": 2.43, "formation_energy_eV_per_atom": -1.177, "cohesive_energy_eV_per_atom": 2.68, "band_gap_eV": 2.27, "least_direct_gap_eV": 2.78, "magnetic_order": "none"}, "structure": {"cell": {"a": 6.36}, "sites": [["K", "8c", 0.25, 0.25, 0.25], ["O", "4a", 0, 0, 0]], "relaxed_in": "r²SCAN", "starting_structure": "a measured one from the Crystallography Open Database", "before_relaxation": {"space_group": "Fm-3m", "cell": {"a": 6.436}, "sites": [["K", "8c", 0.25, 0.25, 0.25], ["O", "4a", 0, 0, 0]]}}, "measured": ["Measured at an unlisted temperature: a = 6.436 Å (Zintl et al., Zeitschrift für Elektrochemie und angewandte physikalische Chemie 40, 588, 1934; COD 1010878). Cells that old were often given in kX units, and so may be 0.2% too short. The relaxed volume is 3.5% smaller."], "notes_on_the_results": {"notes": ["Relaxed K₂O: space group Fm-3m, 3 atoms in the primitive cell, 21.43 Å³ per atom, 2.43 g/cm³", "Neighbours: K has 4 O at 2.75 Å [KO₄ tetrahedron]. O has 8 K at 2.75 Å [OK₈ cube]. The shortest K–K distance is 3.18 Å.", "Formation energy: −1.177 eV per atom, from bcc K (space group Im-3m) and O₂ molecules.", "Cohesive energy: 2.68 eV per atom, from free atoms. The elements' own are K 0.85, O 2.81.", "Magnetism: no moments survive from a start with parallel spins.", "Band gap (r²SCAN): 2.27 eV, indirect, from X to Γ. The least direct gap is 2.78 eV, at Γ."]}, "run_times": {"this_calculation": ["VASP, r²SCAN single point, 2 runs (3 atoms): 24 s (4×4×4 k-mesh, spin-polarised, light settings) and 26 s (7×7×7 k-mesh) on 4 vCPUs (AMD EPYC).", "The learned potential PET-OMat, finite-difference Hessian to precondition DFT's relaxation (3 atoms): 11 s on 4 vCPUs (Intel Xeon).", "VASP, r²SCAN relaxation (3 atoms, 4×4×4 k-mesh, 3 steps): 50 s on 4 vCPUs (AMD EPYC).", "VASP, r²SCAN single point with band energies (3 atoms, 5×5×5 k-mesh, bands at 75 k-points): 57 s on 4 vCPUs (AMD EPYC).", "Together these used 11 vCPU-minutes."]}}